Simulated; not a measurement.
{"film": "amorphous In–Ga–Zn oxide (In:Ga:Zn = 2:2:1)", "defect": "one added H", "method": "Plane-wave PAW DFT in VASP 6.6.1, with the potentials In_d, Ga_d_GW, Zn, O and H, at 450 eV, in a periodic amorphous cell of about 72 metal atoms, made self-consistent at the one k-point (¼, ¼, ¼). Each run begins with a rough one in PBEsol, which in a charged cell gives a BRMIX warning, as it starts from neutral atoms. Every run is a single point at a structure that r²SCAN relaxed in our DFT code, in a cell that a learned potential had quenched. A defect's structure is a minimum from a search about one site. It needn't be the lowest there, nor its charge the stable one. The cell has one defect for about 100 O, and a uniform background cancels any charge. Its O are matched to the perfect film's by the least movement, which also names any vacant site, and a distance from the defect is from the nearest of that site and its H. The O K edge is the absorption of X-rays by one O's 1s electron, in the dipole approximation, as the mean of three polarisations. The cell is made self-consistent, without spin, with a whole 1s electron or half of one taken from that O and from the cell, in the meta-GGA r²SCAN or LAK. With that density held, the empty levels are found at four special k-points. A line's energy is its level, plus the cost in total energy of the whole hole in the same functional, plus one constant for each method, which puts crystalline ZnO's highest peak at 537.6 eV, the median of seven published spectra, which span 1.1 eV. Lines are Gaussians, 1 eV wide at half height, and there are no vibrations or excitations of a second electron. Everything is for 528 to 548 eV. The edge is where the cross-section first reaches 0.25 Mb, the mean energy is weighted by it, and a peak is a maximum that stands out by 3% of the highest. An initial-state shift is the depth of r²SCAN's 1s level with no hole, less the mean in the perfect cell. For that, the levels of the half of the atoms that lie furthest from the defect are aligned with the perfect cell's. The O is the hydroxyl's, or at a vacancy the one within 4 Å whose level the vacancy changes most, up or down. It's compared with the O at the same site of the perfect film. A film's spectrum would be the mean over all its O. The initial-state shifts aren't corrected for the charged defect's periodic images or background. In, Ga and Zn count as bonded to O within 2.65, 2.35 and 2.5 Å, and to H within 2.45, 2.2 and 2.25, and H to O within 1.3.", "film's_making": "The film is modelled by 8 cubic, periodic and stoichiometric cells of 168 atoms, with no surface and no hydrogen of their own. A learned potential cooled each from a melt, at 10 K/ps from 1,900 to 700 K, at no pressure. r²SCAN relaxed the cells to zero pressure, though a cube keeps a shear stress of about 1 GPa, and aged them: it put a vacancy (neutral, and +2) or a proton at each O, or a hydride beside each metal atom, relaxed, undid that and relaxed again, and kept any form that was over 0.04 eV lower with no O–O or metal–metal bond. A wider search can still find lower ones. A sputtered or ALD film isn't made so, and its structure may differ.", "known_errors": "At three sites in r²SCAN with a whole hole, a 3×3×3 mesh in place of the four k-points changed the cross-section by 1% on average, and moved the edge and peaks by at most 0.1 eV, though a faint peak can come or go. No larger cell was tried, and no second code has repeated a spectrum.", "lab_check": "Six measured peaks of crystalline β-Ga₂O₃, In₂O₃ and Mg(OH)₂ were compared with our nearest ones. On the scale that we had fixed beforehand, from the highest peaks of ZnO and MgO, r²SCAN's with a whole hole were 1.0 eV off on average, or 30% of the peaks' spacing, which misses our bar of 15%. That matched different peaks of MgO, so after seeing the spectra we set the scale here on ZnO alone. On it the miss is 0.5 eV (15%) with a whole hole in either functional, which is no fresh test. Half a hole does as well on the oxides, but gives no separate first peak in the hydroxide. The heights weren't checked, and we found no measured spectrum of a film like these or of a defect.", "series": "O K edges: added H atoms in amorphous In–Ga–Zn oxide (In:Ga:Zn = 2:2:1)", "cell": {"name": "cell 4, site 80", "atoms_with_no_defect": "In28 Ga28 Zn14 O98", "side_Å": 13.07, "film's_density_g/cm³": 5.88}, "charge": "+1", "hydrogen_is": "a hydroxyl", "atoms_within_4_Å_of_the_defect_or_described_below,_by_their_numbers_in_this_cell,_xyz_in_Å": "H 168: 0.00 0.00 0.00; O 92: -0.41 -0.77 -0.46; O 80: 1.29 0.89 1.10; In 21: 0.59 -2.44 0.67; Ga 47: -2.26 -1.34 0.01; In 4: -0.02 -0.46 -2.65; Ga 30: 0.25 2.37 1.33; O 123: -0.62 2.64 -0.31; O 127: 2.14 -0.12 -1.81; O 155: -2.61 -0.16 1.32; O 103: 2.43 -1.53 0.66; O 73: 0.04 -1.29 2.73; Ga 31: -1.37 -0.05 2.70; In 22: 3.14 0.61 0.06; O 115: -0.97 1.74 2.62; O 99: -1.44 -2.93 0.75; O 74: -2.13 -0.09 -2.60; In 24: 2.07 -0.36 2.70; Ga 51: 0.28 3.04 -1.92; O 150: 0.38 1.68 -3.23", "O": "atom 92", "is": "a hydroxyl's O", "neighbours_(and_how_many_O_each_metal_has)": "Ga at 1.99 Å (4 O), In at 2.24 Å (6 O), In at 2.25 Å (6 O); H at 0.988 Å", "from_the_defect_Å": 0.99, "in_the_perfect_film": "Ga at 1.85 Å (4 O), In at 2.09 Å (6 O), In at 2.11 Å (6 O)", "moved_from_there_Å": 0.09, "initial-state_shift_in_r²SCAN_eV": 1.67, "of_which_the_change_from_the_perfect_film_eV": 1.9, "absorption_in_the_perfect_film": {"cross-section_in_Mb_at_every_0.5_eV_from_528_eV": {"r²SCAN, whole hole": "0.00 0.00 0.00 0.00 0.00 0.02 0.06 0.17 0.32 0.52 0.85 1.09 0.96 0.67 0.50 0.47 0.58 0.71 0.80 0.87 0.88 0.80 0.78 0.82 0.72 0.56 0.49 0.43 0.37 0.36 0.38 0.38 0.35 0.31 0.31 0.33 0.35 0.35 0.34 0.33 0.32", "r²SCAN, half a hole": "0.00 0.00 0.00 0.00 0.01 0.05 0.12 0.20 0.29 0.47 0.75 1.00 1.04 0.78 0.56 0.56 0.63 0.70 0.82 0.97 0.99 0.93 1.00 1.07 0.93 0.80 0.72 0.58 0.46 0.47 0.50 0.47 0.41 0.39 0.40 0.42 0.41 0.40 0.38 0.37 0.36", "LAK, whole hole": "0.00 0.00 0.00 0.00 0.00 0.02 0.07 0.18 0.32 0.52 0.84 1.05 0.91 0.64 0.50 0.48 0.59 0.71 0.77 0.84 0.84 0.78 0.77 0.80 0.68 0.52 0.47 0.42 0.37 0.35 0.37 0.37 0.35 0.31 0.32 0.33 0.35 0.34 0.33 0.32 0.32"}, "peaks_in_eV_(and_Mb)": {"r²SCAN, whole hole": "533.5 (1.10), 537.8 (0.89), 539.5 (0.82), 543.2 (0.39), 546.2 (0.35)", "r²SCAN, half a hole": "533.8 (1.06), 537.8 (1.00), 539.4 (1.08), 543.0 (0.50), 545.7 (0.42)", "LAK, whole hole": "533.5 (1.05), 537.8 (0.85), 539.4 (0.80), 546.1 (0.35)"}, "edge_eV": {"r²SCAN, whole hole": 531.79, "r²SCAN, half a hole": 531.83, "LAK, whole hole": 531.76}, "mean_energy_eV": {"r²SCAN, whole hole": 538.54, "r²SCAN, half a hole": 538.85, "LAK, whole hole": 538.53}}, "absorption_with_the_defect": {"cross-section_in_Mb_at_every_0.5_eV_from_528_eV": {"r²SCAN, whole hole": "0.00 0.00 0.00 0.00 0.00 0.00 0.00 0.00 0.00 0.00 0.02 0.08 0.23 0.46 0.78 1.10 1.17 1.13 1.12 1.04 1.01 1.03 1.09 1.10 1.00 0.89 0.82 0.75 0.63 0.49 0.42 0.42 0.41 0.36 0.31 0.27 0.26 0.26 0.27 0.27 0.28", "r²SCAN, half a hole": "0.00 0.00 0.00 0.00 0.00 0.00 0.00 0.00 0.00 0.01 0.05 0.13 0.22 0.37 0.66 0.93 0.92 0.73 0.65 0.79 0.95 0.99 1.10 1.27 1.29 1.23 1.31 1.31 1.01 0.75 0.66 0.62 0.56 0.47 0.41 0.37 0.35 0.35 0.34 0.33 0.35", "LAK, whole hole": "0.00 0.00 0.00 0.00 0.00 0.00 0.00 0.00 0.00 0.00 0.01 0.07 0.21 0.42 0.72 1.08 1.26 1.24 1.16 1.03 0.94 0.94 1.00 1.03 0.99 0.88 0.81 0.75 0.63 0.49 0.40 0.40 0.40 0.37 0.32 0.28 0.26 0.26 0.27 0.27 0.28"}, "peaks_in_eV_(and_Mb)": {"r²SCAN, whole hole": "535.8 (1.17), 539.3 (1.11)", "r²SCAN, half a hole": "535.7 (0.97), 539.8 (1.31), 541.2 (1.35)", "LAK, whole hole": "536.1 (1.26), 539.5 (1.03)"}, "edge_eV": {"r²SCAN, whole hole": 534.04, "r²SCAN, half a hole": 534.12, "LAK, whole hole": 534.12}, "mean_energy_eV": {"r²SCAN, whole hole": 539.44, "r²SCAN, half a hole": 540.17, "LAK, whole hole": 539.45}}, "change_from_the_perfect_film_eV": {"edge": {"r²SCAN, whole hole": 2.25, "r²SCAN, half a hole": 2.29, "LAK, whole hole": 2.35}, "mean energy": {"r²SCAN, whole hole": 0.9, "r²SCAN, half a hole": 1.32, "LAK, whole hole": 0.92}}, "run_times": ["r²SCAN ground state, with core levels and field gradients, in VASP, 2 runs (168 to 169 atoms): 670 to 896 s each on 16 vCPUs (AMD EPYC).", "r²SCAN single point with a core hole, and its absorption at that density, in VASP, 2 runs (168 to 169 atoms): 1,637 to 2,817 s each on 16 vCPUs (AMD EPYC).", "r²SCAN single point with half a core hole, and its absorption at that density, in VASP, 2 runs (168 to 169 atoms): 1,563 to 2,632 s each on 16 vCPUs (AMD EPYC, Intel Xeon).", "LAK single point with a core hole, and its absorption at that density, in VASP, 2 runs (168 to 169 atoms): 1,593 to 2,668 s each on 16 vCPUs (AMD EPYC).", "LAK ground state, with core levels and field gradients, in VASP, 2 runs (168 to 169 atoms): 785 to 1,027 s each on 16 vCPUs (AMD EPYC)."]}